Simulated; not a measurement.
{"formula": "Y4AuTeSe2", "space_group": "P2/m", "property": "plasma frequency and Fermi velocity", "method": {"name": "r²SCAN+rVV10", "program": "The DFT code and BoltzTraP2 26.3.1", "known_error": "In our tests on 28 metals, its plasma frequencies missed the measured ones by 13% in the median and were mostly too high, most of all in the magnets Fe and FeSn, at 1.7 and 2.6 times the measured."}, "notes": ["BoltzTraP2 interpolated the bands from 767 irreducible k-points. The sums over the Fermi surface are at 300 K, without spin–orbit coupling. The plasma frequency is Drude's, unscreened. All electrons are taken to have one mean free path λ, which isn't calculated. Correlations that make electrons heavier are left out."], "structure": {"cell": {"a": 7.254, "b": 4.058, "c": 7.333, "beta": 108.29}, "sites": [["Y", "2m", 0.2329, 0, 0.7387], ["Y", "2n", 0.2358, 0.5, 0.2481], ["Au", "1a", 0, 0, 0], ["Te", "1e", 0.5, 0.5, 0], ["Se", "1f", 0, 0.5, 0.5], ["Se", "1g", 0.5, 0, 0.5]], "relaxed_in": "r²SCAN+rVV10", "starting_structure": "a calculated one from the Alexandria database"}, "values": {"plasma_frequency_eV": 2.98, "rms_fermi_velocity_1e5_m_per_s": 4.18, "resistivity_times_mean_free_path_1e-16_ohm_m2": 25.0, "lowest_plasma_frequency_eV": 2.46, "highest_plasma_frequency_eV": 3.25, "resistivity_times_mean_free_path_along_best_axis_1e-16_ohm_m2": 21.2, "resistivity_times_mean_free_path_along_worst_axis_1e-16_ohm_m2": 33.7}, "ground_state": {"method": "r²SCAN+rVV10", "program": "dft", "energy_above_hull_meV_per_atom": 50, "magnetic_order": "none"}, "notes_on_the_results": {"notes": ["The plasma frequency is 3.25 eV at 13° from the normal to the bc plane, 3.15 along b and 2.46 at 13° from c, with a root mean square of 2.98. On their own k-mesh, these sums have 0.50 states per eV and atom at the Fermi level.", "The resistivity times λ is 21.2 × 10⁻¹⁶ Ω m² at 7° from the normal to the bc plane, 23.1 along b and 33.7 at 7° from c, with a harmonic mean of 25.0."]}, "run_times": {"this_property": ["r²SCAN+rVV10 single point with band energies, 5 runs (8 atoms, 240 k-points): from 9 s (bands at 113 k-points) to 19 s (bands at 767 k-points) on 16 vCPUs (AMD EPYC), summing to 74 s.", "BoltzTraP2, band interpolation and Boltzmann transport, 3 runs (8 atoms, 5 bands): from 4 s (113 irreducible k-points) to 5 s (767 irreducible k-points) on 4 vCPUs (AMD EPYC), summing to 14 s.", "Together these used 21 vCPU-minutes."]}}